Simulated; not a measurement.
{"formula": "Cs2Cd2O3", "space_group": "P2_1/c", "property": "effective masses", "method": {"name": "r²SCAN without spin–orbit coupling or phonons, as the bare bands' conductivity masses, averaged over each edge's carriers at 300 K", "program": "The DFT code and BoltzTraP2 26.3.1"}, "notes": ["A carrier's mass is the harmonic mean over directions.", "The distance to the next band is the least at one k-point, among the states within 0.1 eV of the edge.", "Coordinates of k are in the reciprocal axes of the conventional cell.", "The remaining notes are on the crystal's structure and ground state.", "The gap of an oxide of Zn, Cd, In or tetravalent Sn in r²SCAN is often half the real one."], "caution": "Some of these results are doubtful; see the notes after them.", "values": {"electron_mass_mₑ": 0.24, "electron_masses_by_direction_mₑ": {"along b": 0.22, "at 2° from a": 0.23, "at 2° from the normal to the ab plane": 0.27}, "electron_density_of_states_mass_mₑ": 0.23, "effective_density_of_conduction_states_at_300_K_per_cm3": 2.7e+18, "conduction_bottom_at": "Γ", "distance_to_the_next_conduction_band_eV": 3.02, "hole_mass_mₑ": 2.5, "hole_masses_by_direction_mₑ": {"at 11° from the normal to the ab plane": 1.4, "along b": 3.1, "at 11° from a": 5.3}, "hole_density_of_states_mass_mₑ": 2.7, "effective_density_of_valence_states_at_300_K_per_cm3": 1.1e+20, "valence_top_at": "zone-boundary point k = (0.5, 0, 0)", "distance_to_the_next_valence_band_eV": 0.06}, "structure": {"cell": {"a": 6.545, "b": 6.802, "c": 7.206, "beta": 115.4}, "sites": [["Cs", "4e", 0.1827, 0.1331, 0.419], ["Cd", "4e", 0.3366, 0.6166, 0.5779], ["O", "2a", 0, 0, 0], ["O", "4e", 0.4064, 0.6357, 0.2991]], "relaxed_in": "r²SCAN", "starting_structure": "a calculated one, made by putting other elements into a structure from the Materials Project or the Crystallography Open Database and relaxing it with the learned potential PET-OMat"}, "ground_state": {"method": "r²SCAN", "program": "dft", "energy_above_hull_meV_per_atom": 16, "magnetic_order": "none"}, "notes_on_the_results": {"notes": ["HSE06 puts the valence top at Γ, so the holes' masses may differ from these.", "The gap of these bands, 1.21 eV, is well under HSE06's with spin–orbit coupling, 2.11, so a light band's mass is probably too light."], "on_the_method": {"known_error": "These bands' gap is far from HSE06's, which our tests don't cover, and a light band's mass can then be off by a factor of two or more."}}, "run_times": {"this_property": ["r²SCAN single point with band energies, 6 runs (14 atoms, 36 k-points): from 8 s (bands at 62 k-points) to 29 s (bands at 256 k-points) on 16 vCPUs, summing to 98 s.", "BoltzTraP2, band interpolation and Boltzmann transport (14 atoms, 7 bands, 710 irreducible k-points): 27 s on 4 vCPUs (Intel Xeon).", "Together these used 28 vCPU-minutes."]}}